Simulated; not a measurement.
{"formula": "Li6FeN4", "space_group": "P4_2/nmc", "property": "band gap and magnetic moments under pressure", "method": {"name": "r²SCAN, from cells of slightly less and more volume with the shape and atoms relaxed, at 0 K", "program": "dft", "known_error": "In our tests of r²SCAN on nine mostly stiff crystals without moments, the gap's dE/d ln V was on average 1.0 eV from the measured one and its dE/dP 7 meV per GPa, though a soft crystal's error per GPa can be many times that, and those tests say nothing of a magnet's slopes."}, "notes": ["The remaining notes are on the crystal's structure and ground state.", "r²SCAN can choose the wrong magnetic order, or give one to a crystal that really has none."], "caution": "Some of these results are doubtful; see the notes after them.", "values": {"gap_slope_with_pressure_meV_per_GPa": 1.9, "gap_slope_with_log_volume_eV": -0.18, "least_direct_gap_slope_with_log_volume_eV": -0.2, "log_moment_slope_with_log_volume": 0.18, "hydrostatic_bulk_modulus_GPa": 90.6}, "structure": {"origin_choice": 2, "cell": {"a": 6.4, "c": 4.836}, "sites": [["Li", "4d", 0.25, 0.25, 0.1426], ["Li", "8f", 0.5351, 0.4649, 0.25], ["Fe", "2a", 0.75, 0.25, 0.75], ["N", "8g", 0.25, 0.5155, 0.4353]], "relaxed_in": "r²SCAN", "starting_structure": "a calculated one from the Materials Project"}, "ground_state": {"method": "r²SCAN", "program": "dft", "energy_above_hull_meV_per_atom": 0, "band_gap_eV": 0.92, "magnetic_order": "antiferromagnetic"}, "notes_on_the_results": {"notes": ["With 2% less and more volume (steps of 0.02 in ln V), and the shape and atoms relaxed, in the same magnetic order, the pressure changes by +1.89 and −1.73 GPa, which is a bulk modulus of 90.6 GPa. Each 1% of volume changes a by 0.31% and c by 0.39%.", "The r²SCAN gap changes by +4 meV when squeezed and by −3 meV when stretched, so dE/d ln V is −0.18 eV and dE/dP is 1.9 meV per GPa.", "The least direct gap changes by +4 meV when squeezed and by −4 meV when stretched, so its dE/d ln V is −0.20 eV and its dE/dP is 2.2 meV per GPa.", "The integral of the spin density's size, which is 0.21 μB per atom, changes by −0.37% when squeezed and by +0.36% when stretched, so d ln m/d ln V is 0.18.", "A slope of under 1 eV in the volume is within the method's error, so even its sign is unsure.", "The remaining notes are on the crystal's structure and ground state.", "Without a U, the gap in r²SCAN of a compound with moments on an open d shell can be several times too narrow."]}, "run_times": {"this_property": ["r²SCAN relaxation in a fixed cell, 5 runs (22 atoms, 180 k-points, spin-polarised): from 16 s to 36 s (both of those: 5 steps) on 16 vCPUs, summing to 2.1 min.", "r²SCAN single point with band energies, 3 runs (22 atoms, 180 k-points, bands at 29 k-points, spin-polarised): 9 to 24 s each on 16 vCPUs, summing to 42 s.", "Together these used 45 vCPU-minutes."]}}